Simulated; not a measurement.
{"formula": "TlBi2", "space_group": "P6/mmm", "property": "relaxed structure and formation energy", "method": {"name": "r²SCAN+rVV10", "program": "dft", "known_error": "On compounds with a large volume per atom in our tests, it missed measured formation enthalpies by 0.06 eV per atom and volumes by 1.7% on average. Its competing phases and elements may have used one too. Put on one zero, their energies agreed within 0.13 meV per atom in nine of ten, but about one magnetic run in fifty ended in another state."}, "notes": ["A learned potential took the relaxation's first steps, and DFT finished it. No distortion of lower symmetry was looked for, except any that an order of spins or orbitals brings, so the crystal may be unstable against one.", "The values with spin–orbit coupling rest on a further run, with no atom moved. All the others leave it out.", "The hull is built from a list of measured and predicted phases of these elements, in the same method. Most of those were relaxed by a learned potential and then loosely by DFT, which in a few left the potential's cell as it was.", "Without spin–orbit coupling, which lowers free atoms of Tl, Pb, Bi and Po, the cohesive energy is too high.", "The states at the Fermi level are averaged over about 0.1 eV.", "The formation energy is relative to hcp Tl and rhombohedral Bi.", "Our list of phases has no other structure of this formula, so none was compared."], "values": {"formation_energy_eV_per_atom": 0.004, "energy_above_hull_meV_per_atom": 18, "cohesive_energy_eV_per_atom": 2.48, "band_gap_eV": 0.0, "states_at_fermi_level_per_eV_per_atom": 0.46, "unenhanced_sommerfeld_coefficient_mJ_per_K2_per_mol_of_atoms": 1.07, "density_g_per_cm3": 11.03, "volume_Å3_per_atom": 31.22, "magnetic_order": "none", "formation_energy_with_spin_orbit_eV_per_atom": 0.011, "band_gap_with_spin_orbit_eV": 0.0, "states_at_fermi_level_with_spin_orbit_per_eV_per_atom": 0.52, "dimensions_of_bonding": 3, "is_polar": false, "nearest_neighbours_Å": {"Bi–Bi": 3.27, "Tl–Tl": 3.37}, "neighbours": {"Tl": "2 Tl at 3.37 Å and 12 Bi at 3.68 Å", "Bi": "5 Bi (3 at 3.27 and 2 at 3.37 Å) and 6 Tl at 3.68 Å"}, "lowest_mixture_of_other_formulas": [{"formula": "Bi", "share_of_atoms": 0.556}, {"formula": "Tl3Bi", "space_group": "P6_3/mmc", "share_of_atoms": 0.444, "formation_energy_eV_per_atom": -0.031, "structure_is_from": "the Materials Project"}], "energy_above_that_mixture_meV_per_atom": 18}, "measured": ["The measured Debye temperature is 104 K, from the low-temperature heat capacity, on a polycrystal (Yang et al., arXiv:2204.04863, 2022).", "The measured electron–phonon coupling is 1.63 (quoted by Yang et al., arXiv:2204.04863, 2022).", "The measured superconducting critical temperature is 6.2 K, by resistivity, magnetisation and heat capacity, on a polycrystal (Yang et al., arXiv:2204.04863, 2022).", "The measured Sommerfeld coefficient is 8.63 mJ/K² per mole of formula units, below 4 K, by relaxation calorimetry, on a polycrystal (Yang et al., arXiv:2204.04863, 2022).", "Measured: Sommerfeld coefficient 2.88 mJ/(K² mol of atoms) (below 4 K, by relaxation calorimetry, on a polycrystal).", "Measured: band gap 0 eV (a metal, no gap)."], "structure": {"cell": {"a": 5.666, "c": 3.369}, "sites": [["Tl", "1a", 0, 0, 0], ["Bi", "2d", "1/3", "2/3", 0.5]], "relaxed_in": "r²SCAN+rVV10", "before_relaxation": {"source": "a calculated one from the Materials Project", "space_group": "P6/mmm", "cell": {"a": 5.709, "c": 3.394}, "sites": [["Tl", "1a", 0, 0, 0], ["Bi", "2d", "1/3", "2/3", 0.5]]}}, "notes_on_the_results": {"notes": ["The relaxed crystal is itself among the listed phases, one from the Materials Project, and the Materials Project or the COD lists a sample in its space group.", "No moments survive from a start with parallel spins."]}, "run_times": {"relaxation_and_ground_state": ["r²SCAN+rVV10 single point, 3 runs (3 atoms): from 7 s (112 k-points, spin-polarised) to 9 s (490 k-points, spin-polarised, light settings) on 4 vCPUs (AMD EPYC), summing to 23 s.", "r²SCAN+rVV10 relaxation (3 atoms, 539 k-points, 6 steps): 13 s on 4 vCPUs (AMD EPYC).", "r²SCAN+rVV10 relaxation (3 atoms, 2,880 k-points, 5 steps): 9 s on 16 vCPUs (AMD EPYC).", "r²SCAN+rVV10 single point with band energies (3 atoms, 588 k-points, bands at 204 k-points): 12 s on 4 vCPUs (AMD EPYC).", "r²SCAN+rVV10 single point with density of states (3 atoms, 1,700 k-points): 15 s on 4 vCPUs (AMD EPYC).", "r²SCAN+rVV10+SOC single point with density of states (3 atoms, 1,700 k-points): 8 s on 16 vCPUs (AMD EPYC).", "Together these used 8.7 vCPU-minutes."]}}